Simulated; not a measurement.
{"material": "P6₃/mmc Ti₂AlN(10-10) on P4/mmm CuAu(101)", "family": "joints between two conductors", "design": {"substrate": "CuAu", "film": "Ti2AlN", "fit": 1}, "method": "One abrupt interface between two stoichiometric slabs in vacuum, at 0 K, with the film strained to the substrate. Indices are on the axes of each space group's standard setting. Each crystal was relaxed beforehand in r²SCAN+rVV10 in VASP. The learned potential PET-MAD ranked its faces and endings, and with D3 chose the arrangement, and but for magnetic metals and some other magnets set the film's thinning and inner displacements and each slab's far face, which DFT holds as they are. r²SCAN+rVV10 in our DFT code (PAW, 480 eV, dipole correction) relaxed up to 6 Å on each side of the interface, and the same atoms of each slab alone, for up to three pairs of endings. The values are those of the pair with the highest work of separation less the cost of its two cuts, which is the potential's less what the bare slabs gain in DFT.", "check_against_measurements": {"summary": "The works were compared with published values for 30 pairs. The 6 pairs of solid elements, whose values rest on estimated surface energies, were 0.27 J/m² off (root mean square), but the 24 of a metal on a carbide, nitride or boride, mostly measured as liquid drops and then raised by 28% (the median by which the solid metals' calculated surface energies exceed their liquids' measured surface tensions), were 1.3 J/m² too high on average, and their differences hardly beat predicting none (1.15 against 1.26 J/m²). The work functions of 41 faces, nearly all of elements, were 0.31 eV off, and 0.11 eV too low on average. Works between other compounds, and the distance, are unchecked. About a fifth of the library was added after this comparison: most of its magnets, ordered alloys and semimetals, every crystal of over 24 atoms, and those with Pr, Nd or a noble gas.", "properties": {"work of separation": {"bar": "missed, with an error in a change of 1.18 J/m², against a bar of 0.45 and 1.44 for predicting no change", "least_change_taken_as_resolved": "1.45 J/m²"}, "contact potential": {"bar": "missed, with an error in a change of 0.41 eV, against a bar of 0.30 and 0.82 for predicting no change", "least_change_taken_as_resolved": "0.45 eV"}}}, "warnings": ["Nothing tests how far the two crystals would react in time, or whether this interface could be grown. Other faces, endings or oxygen contents can give very different values."], "caution": "Some of these results are doubtful; see the notes after them.", "substrate": {"formula": "CuAu", "space_group": "P4/mmm", "face": "(101)", "cells_in_the_ending": 1, "outer_planes_before_relaxing": "CuAu, CuAu at 2.2 Å", "on_the_relaxed_bare_face": "each element's outermost atom lies at a depth of 0.0 Å for Au and 0.1 Å for Cu", "bare_work_function_eV": 5.04}, "film": {"formula": "Ti2AlN", "space_group": "P6_3/mmc", "face": "(10-10)", "cells_in_the_ending": 1, "outer_planes_before_relaxing": "Al, Ti₂ at 0.9 Å, N₂ at 1.7 Å, Ti₂Al at 2.6 Å", "on_the_relaxed_bare_face": "each element's outermost atom lies at a depth of 0.0 Å for Al, 0.8 Å for Ti and 1.5 Å for N", "note": "The lattice lengths are the unstrained crystal's, and the bare levels the strained film's.", "bare_work_function_eV": 4.07}, "fit": "1 cell of Ti₂AlN(10-10) on 3 of CuAu(101), with [1-210] along [010], in 39.0 Å² and 76 atoms; the film is strained by −1.0% and −2.6% in the plane and +1.0% along its normal", "values": {"work_of_separation_J_per_m2": 2.45, "shortest_distance_across_A": 2.53, "contact_potential_eV": -0.97}, "standard_errors": {}, "definitions": {"work_of_separation_J_per_m2": "The energy to part the interface into two relaxed slabs, with the film still strained.", "shortest_distance_across_A": "The shortest distance between an atom of the substrate and one of the film.", "contact_potential_eV": "The film's work function less the substrate's, on the bare faces that join."}, "search": ["the learned potential PET-MAD, with D3's dispersion, relaxed 32 placings, and has a work of separation of 2.88 J/m² for this one", "CuAu ends, before relaxing and in one cell of its face, in CuAu, CuAu at 2.2 Å", "Ti₂AlN ends, before relaxing and in one cell of its face, in Al, Ti₂ at 0.9 Å, N₂ at 1.7 Å, Ti₂Al at 2.6 Å", "CuAu's (101) is (111) on the fcc-like axes that are often used for it"], "other_endings": [], "bonding": "shortest distance across 2.53 Å (Al–Au, the film's atom first); contacts within 1.17 times their covalent radii and 0.7 Å of both atoms' shortest: Al–Au 5.1 per nm² at 2.53–2.71 Å, Al–Cu 5.1 per nm² at 2.53 Å, Ti–Cu 2.6 per nm² at 2.74 Å, Ti–Au 20.5 per nm² at 2.77–3.08 Å", "structure": {"cell_A": [[2.898, 0.0, 0.0], [0.0, 13.464, 0.0], [0.0, 0.0, 40.32]], "symbols": "Cu Au Cu Au Cu Au Cu Au Cu Au Cu Au Cu Au Cu Au Cu Au Cu Au Cu Au Cu Au Cu Au Cu Au Cu Au Cu Au Cu Au Cu Au Al Ti Ti N N Ti Ti Al Ti Ti Al N N Ti Ti Al Ti Ti Al N N Ti Ti Al Ti Ti Al N N Ti Ti Al Ti Ti Al N N Ti Ti Al", "substrate_atoms": 36, "positions_from_the_learned_potential_A": [[2.9, 3.94, 7.36], [1.45, 1.67, 7.27], [2.89, 1.41, 9.49], [1.45, 3.65, 9.56], [0.0, 3.36, 11.73], [1.45, 1.12, 11.73], [2.89, 0.78, 13.94], [1.45, 3.04, 13.89], [2.9, 2.62, 16.03], [1.45, 0.28, 16.13], [2.89, 13.2, 18.41], [1.45, 2.05, 18.21], [2.9, 8.42, 7.36], [1.45, 6.15, 7.27], [2.89, 5.9, 9.49], [1.45, 8.14, 9.56], [0.0, 7.85, 11.73], [1.45, 5.61, 11.73], [2.9, 5.34, 13.87], [1.45, 7.62, 13.87], [2.9, 7.3, 15.98], [1.45, 4.99, 16.0], [2.9, 4.31, 18.07], [1.45, 6.92, 18.12], [2.9, 12.91, 7.36], [1.45, 10.64, 7.27], [2.89, 10.39, 9.49], [1.45, 12.63, 9.56], [0.0, 12.34, 11.73], [1.45, 10.09, 11.73], [2.9, 9.76, 14.27], [1.45, 11.95, 13.94], [2.9, 11.56, 16.25], [1.45, 9.43, 16.76], [2.89, 10.72, 18.6], [1.45, 12.02, 20.42], [1.45, 12.0, 33.05], [0.0, 0.78, 32.29], [2.9, 9.74, 32.29], [1.45, 8.55, 31.63], [1.45, 1.98, 31.63], [2.9, 3.07, 30.7], [2.9, 7.46, 30.7], [2.89, 12.0, 30.64], [1.45, 0.76, 29.83], [1.45, 9.77, 29.83], [1.45, 5.27, 29.77], [2.89, 8.61, 28.97], [2.89, 1.93, 28.97], [1.45, 3.07, 28.08], [1.45, 7.46, 28.08], [1.45, 12.0, 28.12], [2.89, 0.74, 27.25], [2.89, 9.79, 27.25], [2.89, 5.27, 27.23], [1.44, 8.63, 26.38], [1.44, 1.9, 26.38], [2.89, 3.06, 25.5], [2.89, 7.48, 25.49], [2.9, 11.99, 25.59], [1.45, 0.72, 24.68], [1.45, 9.8, 24.65], [1.45, 5.27, 24.67], [2.89, 8.69, 23.75], [2.89, 1.85, 23.79], [1.44, 3.02, 22.94], [1.45, 7.51, 22.9], [1.45, 11.99, 23.1], [2.9, 0.66, 22.04], [2.9, 9.87, 21.94], [2.9, 5.27, 22.25], [1.45, 8.71, 21.15], [1.45, 1.79, 21.26], [2.9, 2.86, 20.4], [2.9, 7.57, 20.38], [1.45, 5.17, 19.97]], "relaxed_positions_A": [[2.9, 3.94, 7.36], [1.45, 1.67, 7.27], [2.89, 1.41, 9.49], [1.45, 3.65, 9.56], [0.0, 3.36, 11.73], [1.45, 1.12, 11.73], [2.9, 0.76, 13.94], [1.45, 3.03, 13.89], [2.9, 2.6, 16.03], [1.45, 0.28, 16.14], [2.9, 13.22, 18.45], [1.45, 2.04, 18.23], [2.9, 8.42, 7.36], [1.45, 6.15, 7.27], [2.89, 5.9, 9.49], [1.45, 8.14, 9.56], [0.0, 7.85, 11.73], [1.45, 5.61, 11.73], [2.9, 5.32, 13.87], [1.45, 7.61, 13.87], [2.9, 7.27, 15.99], [1.45, 4.96, 16.02], [2.9, 4.28, 18.1], [1.45, 6.94, 18.16], [2.9, 12.91, 7.36], [1.45, 10.64, 7.27], [2.89, 10.39, 9.49], [1.45, 12.63, 9.56], [0.0, 12.34, 11.73], [1.45, 10.09, 11.73], [2.9, 9.76, 14.28], [1.45, 11.95, 13.93], [2.9, 11.55, 16.2], [1.45, 9.43, 16.74], [2.9, 10.74, 18.56], [1.45, 11.99, 20.42], [1.45, 11.99, 33.1], [0.0, 0.78, 32.33], [2.9, 9.74, 32.34], [1.45, 8.55, 31.68], [1.45, 1.98, 31.68], [2.9, 3.07, 30.75], [2.9, 7.46, 30.74], [2.9, 12.0, 30.69], [1.45, 0.76, 29.87], [1.45, 9.77, 29.88], [1.45, 5.27, 29.82], [2.9, 8.6, 29.02], [2.9, 1.92, 29.02], [1.45, 3.07, 28.13], [1.45, 7.46, 28.13], [1.45, 12.0, 28.17], [2.9, 0.74, 27.3], [2.9, 9.79, 27.3], [2.9, 5.26, 27.28], [1.45, 8.63, 26.43], [1.45, 1.9, 26.43], [2.9, 3.06, 25.55], [2.9, 7.47, 25.54], [2.9, 11.99, 25.62], [1.45, 0.73, 24.73], [1.45, 9.79, 24.7], [1.45, 5.27, 24.7], [2.9, 8.68, 23.8], [2.9, 1.85, 23.83], [1.45, 3.03, 22.98], [1.45, 7.49, 22.95], [1.45, 11.98, 23.13], [2.9, 0.66, 22.11], [2.9, 9.86, 22.03], [2.9, 5.26, 22.25], [1.45, 8.73, 21.19], [1.45, 1.77, 21.28], [2.9, 2.86, 20.44], [2.9, 7.58, 20.43], [1.45, 5.18, 19.97]], "largest_force_eV_per_A": 0.016}, "notes_on_the_results": {"warnings": ["The joined cell has rearranged, moving an atom of Au in CuAu by 2.2 Å, and another search could end elsewhere.", "The calculated cell of CuAu differs in shape from its measured one by over 5%, so the fit and the strains may not be the real crystal's."]}, "run_times": ["structure search with the learned potential PET-MAD and D3 (76 atoms): 115 s on 16 vCPUs (Intel Xeon).", "r²SCAN+rVV10 relaxation of a slab in our DFT code, 3 runs (36 to 76 atoms): 55 to 240 s each on 16 vCPUs (AMD EPYC, Intel Xeon).", "r²SCAN+rVV10 single point of a slab in our DFT code, 3 runs (36 to 76 atoms): 33 to 378 s each on 16 vCPUs (AMD EPYC, Intel Xeon)."]}